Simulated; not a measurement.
{"formula": "SrLaAl", "space_group": "Cmcm", "property": "Bader charges", "method": {"name": "r²SCAN, with Bader's analysis of the density", "program": "our DFT code", "known_error": "In our tests on over 100 crystals, our DFT code's and VASP's mean charges of an element differed by 0.01 e in the median, and by about 0.3 e at most, in perchlorates, where our DFT code's match a calculation with all the electrons."}, "notes": ["A Bader charge is not an oxidation state: in a salt it's usually smaller, and in an alloy it also counts how the atoms share the space.", "Our own script averages the atoms' charges, and gives any maximum of the density on a bond between two like atoms of a non-metal or metalloid to those atoms.", "Electrons between the atoms, as in an electride, count as an atom's unless the density has a maximum there.", "The remaining notes are on the crystal's structure and ground state.", "r²SCAN can give a metal moments that are too large, or that the real one lacks, and can choose the wrong order."], "caution": "The crystal's structure or ground state is in some doubt; see the notes after the results.", "values": {"mean_charges_e": {"Sr": 0.54, "La": 0.79, "Al": -1.33}, "mean_basin_volumes_Å3": {"Sr": 44.0, "La": 38.0, "Al": 34.6}}, "structure": {"cell": {"a": 4.658, "b": 22.763, "c": 4.397}, "sites": [["Sr", "4c", 0, 0.1867, 0.25], ["La", "4c", 0, 0.4299, 0.25], ["Al", "4c", 0, 0.0338, 0.25]], "relaxed_in": "r²SCAN", "starting_structure": "a calculated one from the Alexandria database"}, "ground_state": {"method": "r²SCAN", "program": "our DFT code", "energy_above_hull_meV_per_atom": 63, "magnetic_order": "ferromagnetic", "kind_of_order_is_decided_in_this_method": false}, "notes_on_the_results": {"notes": ["The remaining notes are on the crystal's structure and ground state.", "The magnetic order is undecided, since a rougher run with opposed spins, which are slight within the atomic spheres, ended near or below parallel spins and wasn't followed up."]}, "run_times": {"this_property": ["Our DFT code, r²SCAN single point with Bader charges (6 atoms, 432 k-points, spin-polarised): 2.2 min on 16 vCPUs (AMD EPYC)."]}}